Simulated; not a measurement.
{"material": "amorphous SiO₂/largely crystalline HfO₂ with an oxide layer of Rb", "family": "dipole layers between amorphous silica and largely crystalline hafnia", "design": {"dopant": "Rb", "codopant": null, "share": 50}, "added_cations_1e14_per_cm2": {"Rb": 7.26}, "method": "Learned potentials made this structure. NEP89 quenched the two films, and PET-MAD relaxed them, and then, with every mass set to 25 u, melted the middle of the stack at 5000 K, held it at 3200 K for 4.5 ps, cooled it to 1400 K in 9 ps and then to 100 K, and relaxed it. r²SCAN at 500 eV (PAW, Γ point, dipole correction) then relaxed it for up to 12 steps, towards 0.12 eV/Å. Atoms tagged 0 stayed where the potentials put them, and those tagged 2 moved as one body. The undoped stacks' and crystalline oxides' values were calculated beforehand in the DFT code, with the same PAW files. A threshold shift is the vacuum step of a blank, which is the same stack with a layer of HfO₂, less this stack's.", "check_against_measurements": "This method missed its check: for six elements, differences between mean shifts were 0.32 V off, where 0.25 was allowed and predicting no change gives 0.44. That supports a large change's direction, and not its size. The other quantities are unchecked. No measured shift was compared for Rb.", "limits": "There is no silicon channel, gate metal or fixed charge, and the layer was put at the interface by hand. The potentials have no explicit long-range electrostatics. PET-MAD's energies favour large dipoles more than r²SCAN's do, so it probably exaggerates differences between layers. The slab's free faces can set its gap. The melt's height is fixed by an assumed volume for each oxide, which the added thickness mostly repeats.", "note": "This is one small glass. Its step scatters from glass to glass by 0.6 to 1.2 V, depending on the layer, so only the mean of many is a prediction. A state's shares are as the DFT code divides it among the atoms, and another division would give other shares.", "zero_of_the_shifts": "The blank only adds HfO₂ to HfO₂, which should shift nothing, yet its vacuum step lies 0.26 ± 0.05 V from that of the stack with no layer, for an unknown cause. So the zero of these shifts is unsure by about that much, and those from the blank were mostly more negative than the measured ones.", "threshold_shift_of_all_cells_V": {"mean": -2.166, "standard_error": 0.126, "cells": 112, "mean_from_the_stack_with_no_layer": -1.906}, "r2SCAN": {"vacuum_step_hafnia_less_silica_eV": -0.205, "slab_gap_eV": 3.632, "highest_filled_state_shares": {"Si": 0.0, "O": 0.93, "Hf": 0.05, "Rb": 0.02}, "lowest_empty_state_shares": {"Si": 0.08, "O": 0.53, "Hf": 0.03, "Rb": 0.37}, "threshold_shift_V": -1.395, "largest_force_left_eV_per_angstrom": 0.11, "dopants": {"Rb": {"effective_coordination_number": 4.54, "oxygen_bond_angstrom": 2.854, "share_of_its_oxygens_on_Si": 0.47, "share_of_its_oxygens_on_Hf": 0.57}}, "Si_O_Si_bridges": 47, "oxygens_on_one_Si": 3, "O_O_bonds": 0}, "structure_from_the_learned_potentials": {"cell_angstrom": [10.5, 10.5, 29.0], "elements": "Si Si Si Si O Si O O O O O O O O Si O Si O O O O Si Si O Si O Si Si O Si O Si O O Si O O Si Si O Si O O O Si O Si O O O O O O O O Si O O O Si O O O O O O Si O O O Si O O O O Hf Hf Hf O O Hf O Hf O Hf O O Hf O O Hf Hf O O Hf Hf O O Hf Hf O O O O Hf O O Hf O Hf O O Hf O O O O O O O Hf O O O O Hf Hf O O O O O Hf Hf O O O O O O O O Hf Hf Rb Rb Rb Rb O Rb O Rb Rb O O Rb", "tags": "101101010100101010011001100100000010100100011100110111110010110101011110122222222111122111122121111111221112212121212212111211212211122212122222111111111111", "positions_angstrom": [[5.21, 10.105, 11.734], [0.029, 0.477, 6.031], [5.374, 2.714, 11.924], [1.551, 1.147, 9.864], [0.359, 4.674, 5.392], [9.308, 2.377, 10.706], [9.82, 3.483, 7.414], [8.635, 1.16, 11.578], [0.684, 6.24, 7.602], [6.813, 9.738, 11.597], [0.181, 1.954, 5.38], [3.672, 9.9, 7.683], [0.089, 7.61, 9.793], [10.15, 7.222, 5.403], [4.629, 3.918, 9.3], [7.643, 7.976, 5.481], [10.341, 6.249, 8.956], [6.54, 6.491, 7.279], [8.519, 3.264, 5.111], [4.642, 10.154, 10.176], [2.757, 8.273, 9.671], [5.299, 6.483, 8.291], [2.772, 0.63, 7.082], [6.586, 3.458, 12.56], [8.31, 10.08, 11.223], [7.267, 3.893, 7.333], [9.726, 9.904, 8.552], [2.744, 3.652, 11.377], [4.418, 3.445, 7.782], [9.18, 8.419, 5.907], [9.658, 9.838, 5.232], [4.358, 3.107, 6.212], [4.987, 6.878, 5.2], [2.139, 1.494, 8.31], [0.187, 4.908, 11.553], [1.559, 10.446, 6.24], [4.542, 9.061, 12.691], [0.732, 6.16, 5.972], [6.57, 6.749, 5.691], [5.18, 7.94, 8.983], [3.713, 6.039, 5.863], [9.44, 8.628, 7.526], [3.912, 6.239, 7.467], [5.306, 2.819, 10.258], [4.043, 9.122, 9.091], [2.198, 2.266, 10.878], [8.556, 4.02, 8.288], [9.779, 0.637, 7.476], [5.164, 1.143, 12.318], [9.993, 6.21, 12.263], [2.232, 6.563, 5.47], [0.003, 1.696, 9.895], [5.539, 5.298, 9.363], [9.194, 8.92, 11.952], [8.344, 3.156, 9.65], [10.277, 7.848, 12.562], [7.074, 5.351, 5.04], [8.817, 5.601, 8.611], [9.765, 3.57, 11.764], [9.993, 3.36, 5.803], [0.389, 5.08, 9.973], [3.271, 4.447, 10.051], [3.708, 4.437, 5.515], [0.738, 9.81, 9.038], [3.584, 1.677, 6.123], [1.656, 4.595, 12.176], [7.146, 3.866, 5.709], [3.962, 3.478, 12.422], [1.849, 10.376, 10.887], [8.559, 9.981, 9.632], [1.34, 8.83, 10.296], [5.812, 2.971, 5.478], [7.686, 0.234, 20.301], [0.76, 6.652, 23.907], [7.764, 6.652, 23.9], [4.263, 0.033, 22.429], [6.012, 2.697, 23.53], [7.763, 0.035, 22.431], [6.013, 4.168, 22.137], [9.515, 6.696, 21.944], [9.512, 2.697, 23.536], [4.304, 0.449, 20.178], [4.24, 9.816, 18.258], [6.028, 5.6, 18.161], [9.736, 9.371, 15.615], [6.014, 6.696, 21.944], [9.514, 4.168, 22.146], [4.255, 4.319, 18.693], [8.001, 2.672, 19.477], [4.262, 3.023, 20.264], [7.604, 9.558, 18.504], [7.763, 5.283, 22.427], [7.759, 3.845, 23.957], [9.555, 0.019, 18.359], [0.763, 5.285, 22.432], [7.633, 4.155, 18.089], [2.848, 8.524, 19.09], [2.84, 5.74, 18.126], [2.529, 1.874, 19.718], [1.004, 9.528, 18.622], [4.214, 9.72, 16.382], [8.026, 3.434, 16.426], [2.51, 1.448, 21.947], [2.512, 9.421, 22.146], [9.564, 1.436, 19.88], [10.204, 7.985, 14.157], [0.793, 5.448, 20.357], [0.761, 0.035, 22.433], [6.015, 1.445, 21.947], [6.212, 6.776, 19.78], [2.509, 6.699, 21.949], [5.729, 8.42, 18.719], [4.263, 5.284, 22.428], [5.792, 3.067, 18.219], [4.264, 6.65, 23.902], [0.774, 8.96, 16.712], [9.512, 9.419, 22.141], [4.264, 3.842, 23.955], [0.615, 2.561, 19.523], [6.014, 9.417, 22.14], [5.986, 1.741, 19.8], [8.067, 7.855, 19.516], [7.7, 5.419, 20.317], [0.762, 1.402, 23.907], [10.117, 0.537, 14.905], [9.53, 6.363, 19.768], [2.513, 2.697, 23.533], [7.977, 9.127, 16.565], [7.761, 9.094, 23.957], [0.76, 9.095, 23.958], [2.924, 3.009, 18.08], [0.754, 0.118, 20.363], [2.338, 6.687, 19.744], [2.512, 7.947, 23.534], [4.263, 9.092, 23.956], [0.763, 3.845, 23.96], [0.473, 7.682, 19.233], [7.763, 1.402, 23.906], [4.306, 5.824, 20.263], [4.262, 1.4, 23.902], [2.513, 4.17, 22.144], [9.512, 1.448, 21.95], [6.013, 7.946, 23.53], [9.512, 7.946, 23.53], [0.508, 2.499, 16.724], [5.708, 7.632, 15.734], [0.796, 6.166, 16.335], [7.328, 5.766, 11.407], [1.217, 8.208, 11.894], [5.598, 1.703, 15.79], [6.091, 0.433, 18.226], [3.684, 6.744, 11.9], [2.461, 10.203, 14.078], [2.411, 0.45, 18.252], [9.28, 5.381, 18.104], [8.568, 2.538, 14.074]]}, "structure_after_r2SCAN": {"cell_angstrom": [10.5, 10.5, 29.0], "elements": "Si Si Si Si O Si O O O O O O O O Si O Si O O O O Si Si O Si O Si Si O Si O Si O O Si O O Si Si O Si O O O Si O Si O O O O O O O O Si O O O Si O O O O O O Si O O O Si O O O O Hf Hf Hf O O Hf O Hf O Hf O O Hf O O Hf Hf O O Hf Hf O O Hf Hf O O O O Hf O O Hf O Hf O O Hf O O O O O O O Hf O O O O Hf Hf O O O O O Hf Hf O O O O O O O O Hf Hf Rb Rb Rb Rb O Rb O Rb Rb O O Rb", "tags": "101101010100101010011001100100000010100100011100110111110010110101011110122222222111122111122121111111221112212121212212111211212211122212122222111111111111", "positions_angstrom": [[5.225, 10.135, 11.708], [0.029, 0.477, 6.031], [5.418, 2.746, 11.907], [1.562, 1.169, 9.867], [0.359, 4.674, 5.392], [9.32, 2.384, 10.707], [9.82, 3.483, 7.414], [8.651, 1.16, 11.573], [0.684, 6.24, 7.602], [6.821, 9.733, 11.579], [0.181, 1.954, 5.38], [3.672, 9.9, 7.683], [0.09, 7.614, 9.782], [10.15, 7.222, 5.403], [4.64, 3.926, 9.296], [7.643, 7.976, 5.481], [10.344, 6.251, 8.959], [6.54, 6.491, 7.279], [8.519, 3.264, 5.111], [4.663, 10.183, 10.148], [2.775, 8.273, 9.666], [5.299, 6.483, 8.291], [2.772, 0.63, 7.082], [6.636, 3.503, 12.523], [8.323, 10.078, 11.231], [7.267, 3.893, 7.333], [9.726, 9.904, 8.552], [2.769, 3.664, 11.373], [4.418, 3.445, 7.782], [9.18, 8.419, 5.907], [9.658, 9.838, 5.232], [4.358, 3.107, 6.212], [4.987, 6.878, 5.2], [2.139, 1.494, 8.31], [0.203, 4.922, 11.559], [1.559, 10.446, 6.24], [4.533, 9.097, 12.649], [0.732, 6.16, 5.972], [6.57, 6.749, 5.691], [5.19, 7.946, 8.97], [3.713, 6.039, 5.863], [9.44, 8.628, 7.526], [3.912, 6.239, 7.467], [5.328, 2.828, 10.24], [4.053, 9.13, 9.093], [2.21, 2.285, 10.877], [8.556, 4.02, 8.288], [9.779, 0.637, 7.476], [5.224, 1.174, 12.29], [10.022, 6.231, 12.273], [2.232, 6.563, 5.47], [0.01, 1.702, 9.889], [5.553, 5.303, 9.36], [9.204, 8.918, 11.971], [8.353, 3.147, 9.642], [10.318, 7.874, 12.581], [7.074, 5.351, 5.04], [8.817, 5.601, 8.611], [9.788, 3.577, 11.756], [9.993, 3.36, 5.803], [0.398, 5.087, 9.976], [3.282, 4.457, 10.04], [3.708, 4.437, 5.515], [0.735, 9.799, 9.029], [3.584, 1.677, 6.123], [1.678, 4.606, 12.174], [7.146, 3.866, 5.709], [4.0, 3.501, 12.403], [1.873, 10.386, 10.854], [8.568, 9.967, 9.637], [1.358, 8.838, 10.286], [5.812, 2.971, 5.478], [8.039, 0.216, 20.33], [1.114, 6.641, 23.931], [8.118, 6.64, 23.924], [4.617, 0.022, 22.453], [6.367, 2.686, 23.554], [8.117, 0.023, 22.455], [6.367, 4.157, 22.161], [9.869, 6.685, 21.968], [9.866, 2.686, 23.56], [4.648, 0.425, 20.202], [4.589, 9.778, 18.302], [6.383, 5.586, 18.188], [9.984, 9.409, 15.682], [6.368, 6.684, 21.968], [9.868, 4.157, 22.17], [4.593, 4.286, 18.726], [8.362, 2.633, 19.475], [4.595, 2.997, 20.293], [7.935, 9.528, 18.57], [8.118, 5.271, 22.451], [8.113, 3.834, 23.981], [9.892, -0.017, 18.37], [1.117, 5.273, 22.456], [7.973, 4.138, 18.122], [3.18, 8.506, 19.115], [3.197, 5.731, 18.142], [2.87, 1.832, 19.74], [1.348, 9.505, 18.618], [4.613, 9.639, 16.423], [8.337, 3.457, 16.43], [2.864, 1.437, 21.971], [2.866, 9.41, 22.17], [9.921, 1.4, 19.907], [10.297, 8.027, 14.171], [1.148, 5.443, 20.379], [1.115, 0.024, 22.457], [6.369, 1.434, 21.971], [6.568, 6.741, 19.826], [2.863, 6.688, 21.973], [6.073, 8.397, 18.8], [4.617, 5.272, 22.452], [6.139, 3.045, 18.257], [4.619, 6.638, 23.926], [1.098, 8.981, 16.68], [9.866, 9.408, 22.165], [4.618, 3.831, 23.979], [0.962, 2.536, 19.56], [6.368, 9.406, 22.164], [6.334, 1.719, 19.834], [8.414, 7.824, 19.555], [8.056, 5.387, 20.334], [1.116, 1.391, 23.932], [10.299, 0.586, 14.966], [9.889, 6.344, 19.793], [2.867, 2.685, 23.557], [8.24, 9.098, 16.626], [8.115, 9.082, 23.981], [1.114, 9.083, 23.982], [3.27, 2.977, 18.1], [1.113, 0.083, 20.367], [2.69, 6.668, 19.767], [2.866, 7.936, 23.558], [4.618, 9.08, 23.98], [1.117, 3.834, 23.984], [0.822, 7.643, 19.187], [8.117, 1.391, 23.93], [4.652, 5.794, 20.287], [4.616, 1.389, 23.926], [2.867, 4.158, 22.168], [9.866, 1.437, 21.974], [6.367, 7.934, 23.554], [9.866, 7.935, 23.554], [0.777, 2.586, 16.773], [6.065, 7.444, 15.946], [1.103, 6.202, 16.408], [7.325, 5.891, 11.446], [1.233, 8.222, 11.868], [5.968, 1.623, 15.869], [6.43, 0.41, 18.269], [3.679, 6.776, 11.949], [2.758, 10.215, 14.405], [2.769, 0.419, 18.248], [9.63, 5.356, 18.132], [8.692, 2.529, 14.071]]}, "run_times": ["melt and quench of 2 cells with the learned potential PET-MAD, 64 runs (156 atoms): 2,021 to 5,232 s each on 4 vCPUs (AMD EPYC, Intel Xeon).", "r²SCAN relaxation, 121 runs (156 atoms): 140 to 1,164 s each on 16 vCPUs (AMD EPYC, Intel Xeon).", "HSE06 single point, 4 runs (156 atoms): 389 to 1,005 s each on 16 vCPUs (AMD EPYC, Intel Xeon)."]}